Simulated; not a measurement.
{"formula": "CsHgBr", "space_group": "Fmmm", "property": "spin–orbit splittings at the band edges", "method": {"name": "r²SCAN with spin–orbit coupling", "program": "dft", "known_error": "In our tests on 11 semiconductors with no atom heavier than tellurium, r²SCAN's split-off energies were typically 5% under the measured ones (in Carrier and Wei, arXiv:cond-mat/0403409), while its gaps are usually too narrow, and its spin splittings have had only one test against measurement (Sakano et al., arXiv:1205.3005)."}, "notes": ["The bands, and so the gap, were made self-consistent with spin–orbit coupling, with no atom moved.", "The crystal has an inversion, which with time reversal keeps every level twofold, so no band's spins are split.", "Coordinates of k are in the reciprocal axes of the conventional cell."], "caution": "The crystal's structure or ground state is in some doubt; see the notes after the results.", "values": {"r²SCAN_gap_without_the_coupling_eV": 1.08, "r²SCAN_gap_with_the_coupling_eV": 0.99, "valence_top_at": "Γ", "conduction_bottom_at": "zone-boundary point k = (1, 0, 0)", "valence_spin_splitting_meV": 0, "valence_spin_splitting_coefficient_α_eV_Å": 0, "conduction_spin_splitting_meV": 0, "conduction_spin_splitting_coefficient_α_eV_Å": 0}, "structure": {"cell": {"a": 7.02, "b": 7.131, "c": 20.256}, "sites": [["Cs", "8i", 0, 0, 0.1608], ["Hg", "8h", 0, 0.2786, 0], ["Br", "8i", 0, 0, 0.3377]], "relaxed_in": "r²SCAN+rVV10", "starting_structure": "a calculated one from the Alexandria database"}, "ground_state": {"method": "r²SCAN+rVV10", "program": "dft", "energy_above_hull_meV_per_atom": 155, "magnetic_order": "none"}, "notes_on_the_results": {"notes": ["Without the coupling, neither edge is a threefold level that lies clear of the other bands, so no split-off energy is given.", "The remaining notes are on the crystal's structure and ground state.", "The crystal's relaxation began in space group C2/m with 6 atoms in the primitive cell, and ended within 0.03 Å of the higher symmetry of space group Fmmm.", "At its size, the gap in r²SCAN+rVV10 is typically 20 to 40% too narrow, by our tests, and can be under half the real one."]}, "run_times": {"this_property": ["r²SCAN single point, 2 runs (6 atoms): 6 s (48 k-points) and 11 s (144 k-points) on 4 vCPUs (Intel Xeon).", "r²SCAN single point with band energies, 2 runs (6 atoms, 48 k-points): 9 s (bands at 60 k-points) and 20 s (bands at 22 k-points) on 4 vCPUs (Intel Xeon).", "r²SCAN+SOC single point with band energies (6 atoms, 48 k-points, with a search for the band edges over many further k-points): 20 s on 16 vCPUs (Intel Xeon).", "Together these used 8.4 vCPU-minutes."]}}